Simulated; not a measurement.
{"formula": "YSn2", "space_group": "Cmcm", "property": "surface energy and work function", "of": {"face": "(0 0 1)", "termination": "half a plane of YSn2, with YSn2 at 2.16 Å beneath it as cut"}, "method": {"name": "r²SCAN on a slab", "program": "dft", "known_error": "In our r²SCAN tests, work functions were 0.2 eV too low on average and up to 0.7 (37 faces of 16 crystals), and five elements' mean surface energies within 21% of measurement; compounds' are untested."}, "notes": ["The surface stress is rough: in our test on one face of a metal, it went from 0.8 to 1.9 N/m with the mesh and the thickness.", "The cut leaves half of one plane on each side, and a face that ends in a whole plane can have very different values.", "The cut breaks 16.4 Y–Sn (3.15 to 3.31 Å) and 8.2 Sn–Sn (2.95 to 3.08 Å) bonds per nm², for the two new faces together.", "The slab is bare and stoichiometric. A learned potential (PET-OMat) chose its cut and starting positions, from which r²SCAN relaxed it. A reconstruction may have been missed, and no other thickness was tried.", "The values leave out spin–orbit coupling."], "values": {"surface_energy_J_per_m2": 0.99, "work_function_eV": 4.12, "tensile_surface_stress_averaged_over_directions_N_per_m": 1.2, "outer_atoms_move_out_from_slab_middle_A": {"Y": -0.01, "Sn": {"least": -0.13, "greatest": 0.18}}}, "structure": {"cell": {"a": 4.394, "b": 16.661, "c": 4.323}, "sites": [["Y", "4c", 0, 0.1009, 0.25], ["Sn", "4c", 0, 0.4396, 0.25], ["Sn", "4c", 0, 0.7486, 0.25]], "relaxed_in": "r²SCAN", "starting_structure": "a calculated one from the Materials Project", "slab": {"atoms": 48, "thickness_A": 17.3, "surface_cell": {"a": 4.39, "b": 16.66, "gamma": 90.0}}}, "ground_state": {"method": "r²SCAN", "program": "dft", "energy_above_hull_meV_per_atom": 0, "magnetic_order": "none"}, "notes_on_the_results": {"notes": ["Another cut of this face gives 0.99 J/m²."]}, "run_times": {"this_property": ["The learned potential PET-OMat, first guess at the structure, which DFT may not use (6 atoms): 7 s on 4 vCPUs (AMD EPYC).", "The learned potential PET-OMat, screening and relaxations of candidate slabs, 4 runs (at most 112 atoms): from 29 s (1 face) to 2.5 min (13 faces) on 16 vCPUs, summing to 4.1 min.", "r²SCAN relaxation in a fixed cell, 4 runs (cell with vacuum): from 17 s (12 atoms, 81 k-points, 4 steps) to 3.1 min (48 atoms, 27 k-points, 7 steps) on 16 vCPUs (AMD EPYC), summing to 5.2 min.", "r²SCAN single point, 6 runs: from 15 s (6 atoms, 1,365 k-points) to 2.5 min (48 atoms, 52 k-points, cell with vacuum) on 16 vCPUs (AMD EPYC), summing to 5.5 min.", "r²SCAN single point, 2 runs (6 atoms): 25 s (1,352 k-points) and 92 s (1,326 k-points) on 4 vCPUs (Intel Xeon).", "Together these used 4.1 vCPU-hours.", "These runs were for 4 cuts of its faces together."]}}